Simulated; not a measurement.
{"formula": "ZnTe", "space_group": "R-3m", "property": "Bader charges", "method": {"name": "r²SCAN+rVV10, with Bader's analysis of the density", "program": "our DFT code", "known_error": "In our tests on over 100 crystals, our DFT code's and VASP's mean charges of an element differed by 0.01 e in the median, and by about 0.3 e at most, in perchlorates, where our DFT code's match a calculation with all the electrons."}, "notes": ["A Bader charge is not an oxidation state: in a salt it's usually smaller, and in an alloy it also counts how the atoms share the space.", "Our own script averages the atoms' charges, and gives any maximum of the density on a bond between two like atoms of a non-metal or metalloid to those atoms.", "The values leave out spin–orbit coupling.", "The remaining notes are on the crystal's structure and ground state.", "The gap in r²SCAN+rVV10 is typically 20 to 30% too narrow, by our tests.", "With spin–orbit coupling a gap in r²SCAN+rVV10 is usually too narrow, so it needn't be nearer the real one than the gap without."], "values": {"mean_charges_e": {"Zn": 0.58, "Te": -0.58}, "mean_basin_volumes_Å3": {"Zn": 16.0, "Te": 39.9}}, "structure": {"cell": {"a": 4.277, "c": 21.148}, "sites": [["Zn", "6c", 0, 0, 0.1233], ["Te", "6c", 0, 0, 0.2548]], "relaxed_in": "r²SCAN+rVV10", "starting_structure": "a calculated one from the Alexandria database"}, "ground_state": {"method": "r²SCAN+rVV10", "program": "our DFT code", "energy_above_hull_meV_per_atom": 105, "magnetic_order": "none"}, "notes_on_the_results": {"notes": ["The remaining notes are on the crystal's structure and ground state.", "The crystal lies 105 meV per atom above another structure of this formula, a measured one (COD 1540181) in space group F-43m."]}, "run_times": {"this_property": ["Our DFT code, r²SCAN+rVV10 single point with Bader charges (4 atoms, 392 k-points): 22 s on 4 vCPUs (Intel Xeon)."]}}